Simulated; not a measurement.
{"defect": "a vacancy of In", "place": "8.1 Å into the In₀.₅Ga₀.₅As from interface 1, the (001) interface of In₀.₅Ga₀.₅As under InP", "stack": "In₀.₅Ga₀.₅As on InP(001)", "series": ["the In vacancy in a stack of In₀.₅Ga₀.₅As on InP(001), by its depth at interface 1, the (001) interface of In₀.₅Ga₀.₅As under InP"], "model": "The clean cell has 192 atoms and is 11.8 × 11.8 Å in the plane. It repeats 19 Å of In₀.₅Ga₀.₅As and 16 Å of InP, with no vacuum. The cell is a coherent (001) superlattice of 19 Å of In₀.₅Ga₀.₅As and 16 Å of InP, with InP's r²SCAN lattice constant in the plane (a = 5.907 Å). The In₀.₅Ga₀.₅As is stretched by 0.3%. An alloy is ordered, so that each site's four neighbours have their sublattice's mean composition, and its band edges differ somewhat from a random one's. Both interfaces have In–As bonds. It was built from the ideal lattices, and r²SCAN relaxed its atoms and its period.", "method": "Plane-wave PAW DFT in our DFT code, with waves that fade out about a cutoff of 510 eV and end at 561, the one k-point (¼, ¼, ¼) and 0.01 eV of Gaussian smearing. The meta-GGA r²SCAN and the screened hybrid HSE06 each relaxed all the atoms, at a fixed lattice. The learned potential PET-MAD, which knows no charge, relaxed 68 starts near this site and proposed 31 forms. Rough neutral single points, and then the relaxed states' orbitals, suggested which charges could be stable with the Fermi level between about -0.2 and 1.2 eV on HSE06's scale below. No charge past ±4 was tried, nor past ±2 in a cell that differs from the clean one only by an O atom or an added H. r²SCAN relaxed the likeliest forms, and some that were built by rule, with the charge +3, +2, +1, 0, −1, −2 or −3. In each charge that it held, it also relaxed any new form among the lowest two that another learned potential found from those forms and 32 or more distortions. That search had two rounds, whose starts and forms are counted together, repeats included. The second had more and other distortions, and handed up to twice as many forms to r²SCAN. HSE06 relaxed the lowest of them and further starts, with the charge +3, +2, +1, 0, −1, −2 or −3. Each charge's lowest state was then solved again, in every functional, with a free spin and a search for lower electronic states. A charge counts only if it stays at the defect. Its periodic images are removed by this study's own solution of Komsa and Pasquarello's model, with a Gaussian charge and a fitted dipole between layers of calculated permittivity, lined up at the far atoms. As a check, HSE06 relaxed each state again in a cell of twice the area, without that search. A layer's band edges are calculated apart, in the same functional on a k-mesh, and lined up by the potential at its inner atoms. They are the bulk material's, and lack a thin layer's confinement, though a monolayer's are those of the lone sheet. A crystal's have r²SCAN's shift from spin–orbit coupling, which nothing else has, and a glass's lie in the tails of its bands. No energy has vibrations or temperature.", "known_errors": "Against 10 measured levels of dangling bonds at Si and SiC under SiO₂, HSE06 was 0.58 eV off on average (28% of the gap). That failed our check, as it did no better between like cases than predicting no change. On Si its +1/0 levels were on average 0.31 eV too low (28%), and its 0/−1 levels 0.13 eV too high (12%). On SiC those of a C adatom over a second-layer C, which may not be the measured centre, were 2.01 eV too high (62%). Against 46 measured levels of main-group defects in bulk crystals, placed in the middle of such stacks' channels, HSE06 gave a value for 43, and was 0.13 eV off on average (7% of the gap). That missed our marks, but beat predicting no change between like cases. Against 24 measured levels of transition metals placed likewise, HSE06 was 0.18 eV off on average (13% of the gap). That passed our check. Against 7 measured valence offsets of heterojunctions, HSE06 was 0.12 eV off on average (23% of their size). That missed our marks, but beat predicting no change between like cases. HSE06's isotropic hyperfine couplings were a median of 22% from 9 measured ones. That missed our marks, but beat predicting no change between like cases. This stack's HSE06 barrier for holes from In₀.₅Ga₀.₅As into InP, as a mean over its interfaces, is 0.11 eV (33%) over the median of 3 laboratories' measurements. A 4×4 k-mesh moved r²SCAN's formation energies of seven defects by up to 0.03 eV (about 1%) in a stack on Si that is 12 Å wide, and a Si vacancy's by 0.18 eV (about 5%) in one of 11 Å. The search for forms had one round unless the method says two, and it can miss a lower one, above all in a glass. After one round, a harder search put some charge over 0.1 eV lower in r²SCAN in 18 of 70 random defects, by 0.55 eV on average (19% of those formation energies) and up to 1.3. After two, a third round did so in 8 of 50 others, by 0.47 eV on average (23% of those formation energies) and up to 1.0. A state with fewer than two unpaired electrons had our DFT code's light search for lower electronic states, and its standard one lowered none of 180 such states. In 139 defects, VASP's r²SCAN levels on the same structures differed by 0.02 eV on average (0.8% of the first layer's HSE06 gap).", "notes": ["In HSE06's charge +3, +2, +1 and 0 a neighbouring As has moved into the vacant site and left its own, which makes another defect. So a level between such a charge and another joins two different defects.", "A cell of twice the area moves HSE06's energy of charge +1 by +0.16 eV, so the values aren't converged to better than that.", "At a level outside the gap of In₀.₅Ga₀.₅As, one of the two charges would in time give its carrier to those bands. It stays at the defect here, since this thin cell's gap is wider or its own atoms hold it."], "conventions": "Edges, levels and orbitals count from each functional's own valence edge of In₀.₅Ga₀.₅As, where that layer comes nearest to the defect. A formation energy has the Fermi level there, and exchanges atoms with tetragonal In. A solid element has its r²SCAN structure, a dense k-mesh, and no spin unless it's Cr, Mn, Fe, Co or Ni. A hybrid's energy for a metal is a doubtful zero, as the program often warned there of an unstable state, and its search lowered Co and Ni by 0.1 to 0.3 eV an atom. Atoms keep their numbers in the clean stack. The near atoms' places count from the defect's centre, with z across the layers. Each is at its periodic image nearest that, so a bond may cross the cell's edge. An IAO charge is an atom's charge in our DFT code's intrinsic atomic orbitals. A distortion includes any shift of whole layers against each other, which so small a cell can exaggerate.", "the_site_in_the_clean_stack_in_HSE06": {"atoms": [{"atom": "In57", "bonds_angstrom": ["As 2.621", "As 2.621", "As 2.622", "As 2.622"], "bond_angles_degrees": [105.4, 105.4, 111.2, 111.2, 111.4, 112.3], "iao_charge": 0.24}], "distances_between_its_neighbours_angstrom": [4.17, 4.17, 4.33, 4.33, 4.33, 4.35]}, "band_edges_eV": {"HSE06": {"In₀.₅Ga₀.₅As": {"valence": 0.0, "conduction": 0.51}, "InP": {"valence": -0.47, "conduction": 0.86}}, "HISS": {"In₀.₅Ga₀.₅As": {"valence": 0.0, "conduction": 0.83}, "InP": {"valence": -0.5, "conduction": 1.2}}, "TASK": {"In₀.₅Ga₀.₅As": {"valence": 0.0, "conduction": 0.82}, "InP": {"valence": -0.47, "conduction": 1.31}}, "r²SCAN": {"In₀.₅Ga₀.₅As": {"valence": 0.0, "conduction": 0.19}, "InP": {"valence": -0.42, "conduction": 0.58}}, "G₀W₀ from HSE06, in the bulk crystal, on HSE06's scale, with no like correction to the defect's levels": {"known_error": "G₀W₀'s edges aren't shown to be better than the hybrids'. It has no vertex terms or vibrations, its gap of Si is 1.41 eV, or 26% over the 1.12 measured at room temperature, and a start from r²SCAN made seven crystals' gaps 6 to 15% narrower.", "In₀.₅Ga₀.₅As": {"valence": -0.54, "conduction": 0.13}, "InP": {"valence": -1.03, "conduction": 0.44}}}, "lowest held charges as the Fermi level rises through the gap of In₀.₅Ga₀.₅As": {"HSE06": ["+3", "+1", "−2"], "HISS": ["+3", "+1", "−2", "−3"], "TASK": ["+1", "−1", "−2", "−3"], "r²SCAN": ["+1"]}, "charge_transition_levels": [{"charges": "+3/+2", "eV": {"HSE06": 0.27, "HISS": 0.45, "TASK": 0.12, "r²SCAN": 0.01}, "against In₀.₅Ga₀.₅As": {"in the gap": ["HSE06", "HISS", "TASK", "r²SCAN"]}, "in_HSE06": {"both_charges_can_be_the_lowest": false, "mass_weighted_distortion_angstrom_root_u": 8.2, "from the edges of In₀.₅Ga₀.₅As, eV": {"over_valence": 0.27, "under_conduction": 0.25}, "from the edges of InP, eV": {"over_valence": 0.73, "under_conduction": 0.59}, "at the fixed atoms of charge +3": {"vertical_level_eV": 0.58, "relaxation_energy_eV": 0.32}, "eV in a cell of twice the area": 0.29}}, {"charges": "+3/+1", "eV": {"HSE06": 0.04, "HISS": 0.25, "TASK": -0.12, "r²SCAN": -0.19}, "against In₀.₅Ga₀.₅As": {"in the gap": ["HSE06", "HISS"], "under the valence edge": ["TASK", "r²SCAN"]}, "in_HSE06": {"both_charges_can_be_the_lowest": true, "mass_weighted_distortion_angstrom_root_u": 17.6, "note": "The two charges differ in their bonds, so the distortion and any relaxation energy include that rebonding, which may have a barrier.", "from the edges of In₀.₅Ga₀.₅As, eV": {"over_valence": 0.04, "under_conduction": 0.48}, "from the edges of InP, eV": {"over_valence": 0.5, "under_conduction": 0.82}, "eV in a cell of twice the area": 0.09}}, {"charges": "+2/+1", "eV": {"HSE06": -0.2, "HISS": 0.05, "TASK": -0.35, "r²SCAN": -0.39}, "against In₀.₅Ga₀.₅As": {"under the valence edge": ["HSE06", "TASK", "r²SCAN"], "in the gap": ["HISS"]}, "in_HSE06": {"both_charges_can_be_the_lowest": false, "mass_weighted_distortion_angstrom_root_u": 11.7, "note": "The two charges differ in their bonds, so the distortion and any relaxation energy include that rebonding, which may have a barrier.", "from the edges of In₀.₅Ga₀.₅As, eV": {"over_valence": -0.2, "under_conduction": 0.71}, "from the edges of InP, eV": {"over_valence": 0.27, "under_conduction": 1.05}, "at the fixed atoms of charge +2": {"vertical_level_eV": 0.43, "relaxation_energy_eV": 0.63}, "eV in a cell of twice the area": -0.12}}, {"charges": "+1/0", "eV": {"HSE06": 0.79, "HISS": 1.03, "TASK": 0.72, "r²SCAN": 0.51}, "against In₀.₅Ga₀.₅As": {"over the conduction edge": ["HSE06", "HISS", "r²SCAN"], "in the gap": ["TASK"]}, "in_HSE06": {"both_charges_can_be_the_lowest": false, "mass_weighted_distortion_angstrom_root_u": 7.7, "from the edges of In₀.₅Ga₀.₅As, eV": {"over_valence": 0.79, "under_conduction": -0.27}, "from the edges of InP, eV": {"over_valence": 1.25, "under_conduction": 0.07}, "at the fixed atoms of charge +1": {"vertical_level_eV": 1.04, "relaxation_energy_eV": 0.25}, "at the fixed atoms of charge 0": {"vertical_level_eV": 0.32, "relaxation_energy_eV": 0.47}, "eV in a cell of twice the area": 0.77}}, {"charges": "+1/−2", "eV": {"HSE06": 0.47, "HISS": 0.6, "TASK": 0.29, "r²SCAN": 0.21}, "against In₀.₅Ga₀.₅As": {"in the gap": ["HSE06", "HISS", "TASK"], "over the conduction edge": ["r²SCAN"]}, "in_HSE06": {"both_charges_can_be_the_lowest": true, "mass_weighted_distortion_angstrom_root_u": 22.7, "note": "The two charges differ in their bonds, so the distortion and any relaxation energy include that rebonding, which may have a barrier.", "from the edges of In₀.₅Ga₀.₅As, eV": {"over_valence": 0.47, "under_conduction": 0.04}, "from the edges of InP, eV": {"over_valence": 0.94, "under_conduction": 0.38}, "eV in a cell of twice the area": 0.44}}, {"charges": "0/−1", "eV": {"HSE06": 0.29, "HISS": 0.24, "r²SCAN": -0.05}, "against In₀.₅Ga₀.₅As": {"in the gap": ["HSE06", "HISS"], "under the valence edge": ["TASK", "r²SCAN"]}, "in_HSE06": {"both_charges_can_be_the_lowest": false, "mass_weighted_distortion_angstrom_root_u": 22.4, "note": "The two charges differ in their bonds, so the distortion and any relaxation energy include that rebonding, which may have a barrier.", "from the edges of In₀.₅Ga₀.₅As, eV": {"over_valence": 0.29, "under_conduction": 0.23}, "from the edges of InP, eV": {"over_valence": 0.75, "under_conduction": 0.57}, "at the fixed atoms of charge 0": {"vertical_level_eV": 0.85, "relaxation_energy_eV": 0.56}, "eV in a cell of twice the area": 0.23}}, {"charges": "−1/−2", "eV": {"HSE06": 0.35, "HISS": 0.54, "TASK": 0.32, "r²SCAN": 0.19}, "against In₀.₅Ga₀.₅As": {"in the gap": ["HSE06", "HISS", "TASK"], "over the conduction edge": ["r²SCAN"]}, "in_HSE06": {"both_charges_can_be_the_lowest": false, "mass_weighted_distortion_angstrom_root_u": 3.9, "from the edges of In₀.₅Ga₀.₅As, eV": {"over_valence": 0.35, "under_conduction": 0.17}, "from the edges of InP, eV": {"over_valence": 0.81, "under_conduction": 0.51}, "at the fixed atoms of charge −1": {"vertical_level_eV": 0.52, "relaxation_energy_eV": 0.17}, "at the fixed atoms of charge −2": {"vertical_level_eV": 0.19}, "eV in a cell of twice the area": 0.33}}, {"charges": "−2/−3", "eV": {"HSE06": 0.58, "HISS": 0.81, "TASK": 0.57, "r²SCAN": 0.41}, "against In₀.₅Ga₀.₅As": {"over the conduction edge": ["HSE06", "r²SCAN"], "in the gap": ["HISS", "TASK"]}, "in_HSE06": {"both_charges_can_be_the_lowest": true, "mass_weighted_distortion_angstrom_root_u": 4.3, "from the edges of In₀.₅Ga₀.₅As, eV": {"over_valence": 0.58, "under_conduction": -0.07}, "from the edges of InP, eV": {"over_valence": 1.05, "under_conduction": 0.27}, "at the fixed atoms of charge −2": {"vertical_level_eV": 0.87, "relaxation_energy_eV": 0.28}, "at the fixed atoms of charge −3": {"vertical_level_eV": 0.41, "relaxation_energy_eV": 0.17}, "eV in a cell of twice the area": 0.52}}], "U = E(q+1) + E(q−1) − 2E(q), in eV, by q": {"+2": {"HSE06": -0.46, "HISS": -0.39, "TASK": -0.47, "r²SCAN": -0.4}, "+1": {"HSE06": 0.98, "HISS": 0.98, "TASK": 1.07, "r²SCAN": 0.9}, "0": {"HSE06": -0.5, "HISS": -0.8, "TASK": -0.88, "r²SCAN": -0.56}, "−1": {"HSE06": 0.06, "HISS": 0.3, "TASK": 0.48, "r²SCAN": 0.24}, "−2": {"HSE06": 0.24, "HISS": 0.27, "TASK": 0.26, "r²SCAN": 0.22}}, "charge_states": [{"charge": "+3", "formation_energy_eV": {"HSE06": 2.77, "HISS": 2.84, "r²SCAN": 3.46}, "in_HSE06": {"net_spin_moment_mu_B": 0, "atoms": [{"atom": "As71", "bonds_angstrom": {"As65": 2.478, "Ga63": 2.525, "Ga79": 2.529, "In73": 2.669}, "bond_angles_degrees": [105.3, 106.5, 106.9, 109.0, 111.3, 117.1], "iao_charge": -0.05, "iao_charge_in_the_clean_stack": -0.17}, {"atom": "As65", "bonds_angstrom": {"As71": 2.478, "As55": 2.491, "As49": 2.519}, "bond_angles_degrees": [102.9, 104.8, 104.9], "iao_charge": 0.08, "iao_charge_in_the_clean_stack": -0.17}, {"atom": "As55", "bonds_angstrom": {"As65": 2.491, "Ga64": 2.534, "Ga47": 2.538, "In42": 2.668}, "bond_angles_degrees": [105.5, 106.7, 107.4, 107.6, 111.3, 117.6], "iao_charge": -0.04, "iao_charge_in_the_clean_stack": -0.17}, {"atom": "As49", "bonds_angstrom": {"As65": 2.519, "Ga61": 2.546, "Ga45": 2.56, "In41": 2.664}, "bond_angles_degrees": [105.9, 106.5, 109.7, 110.6, 110.6, 113.3], "iao_charge": -0.04, "iao_charge_in_the_clean_stack": -0.17}, {"atom": "Ga62", "bonds_angstrom": {"As50": 2.404, "As53": 2.411, "As70": 2.422}, "bond_angles_degrees": [117.1, 118.3, 121.3], "iao_charge": 0.25, "iao_charge_in_the_clean_stack": 0.11}, {"atom": "In74", "bonds_angstrom": {"As87": 2.565, "As82": 2.575, "As72": 2.575}, "bond_angles_degrees": [113.9, 118.2, 121.4], "iao_charge": 0.37, "iao_charge_in_the_clean_stack": 0.24}, {"atom": "Ga77", "bonds_angstrom": {"As81": 2.397, "As85": 2.408, "As69": 2.415}, "bond_angles_degrees": [116.6, 117.7, 121.5], "iao_charge": 0.23, "iao_charge_in_the_clean_stack": 0.1}], "distances_across_the_defect_angstrom": {"As71–As65": 2.48, "As65–As55": 2.49, "As65–As49": 2.52, "As71–As55": 3.89, "As71–As49": 3.96, "As55–As49": 3.97}, "new_bonds_angstrom": {"As49–As65": 2.52, "As55–As65": 2.49, "As65–As71": 2.48}, "broken_bonds_angstrom": {"Ga62–As65": 4.6, "As65–In74": 4.38, "As65–Ga77": 4.56}, "largest_move_of_a_host_atom_angstrom": {"within 5 Å": 2.49, "beyond": 0.13}, "localised_orbitals": [{"eV": 0.54, "spin": "both", "filling": 0.0, "share_on_the_near_atoms": 0.58, "largest_shares": {"In74": 0.12, "As65": 0.09, "Ga77": 0.08, "Ga62": 0.08}}], "included_correction_for_periodic_images_eV": 0.21, "near_atoms_angstrom": {"As65": [0.01, 0.11, 0.11], "As49": [1.39, -1.37, -1.39], "As71": [-1.51, -1.43, 1.31], "As55": [-1.53, 1.32, -1.43], "Ga79": [-2.92, 0.0, 2.85], "Ga61": [2.87, -2.91, -0.01], "Ga45": [2.84, 0.04, -2.96], "Ga64": [-2.93, 2.9, -0.03], "In73": [0.0, -2.93, 2.92], "In42": [0.0, 2.89, -2.96], "In41": [-0.08, -2.94, -2.96], "Ga63": [-2.96, -2.95, -0.11], "Ga47": [-2.97, -0.07, -2.99], "In74": [-0.26, 3.19, 3.22], "Ga77": [3.26, -0.34, 3.27], "Ga62": [3.26, 3.33, -0.36], "As53": [4.29, 1.45, -1.48], "As69": [4.33, -1.49, 1.44], "As87": [-1.6, 1.37, 4.43], "As72": [-1.6, 4.44, 1.4], "As81": [1.56, -1.51, 4.48], "As50": [1.55, 4.51, -1.56], "As85": [4.35, 1.48, 4.42], "As70": [4.37, 4.46, 1.47], "As82": [1.67, 4.44, 4.38]}}, "change of HSE06's formation energy in a cell of twice the area, eV": 0.05}, {"charge": "+2", "formation_energy_eV": {"HSE06": 3.04, "HISS": 3.28, "r²SCAN": 3.47}, "in_HSE06": {"net_spin_moment_mu_B": 1, "atoms": [{"atom": "As71", "bonds_angstrom": {"As65": 2.484, "Ga63": 2.521, "Ga79": 2.533, "In73": 2.67}, "bond_angles_degrees": [105.4, 105.7, 106.5, 108.8, 112.3, 117.4], "iao_charge": -0.06, "iao_charge_in_the_clean_stack": -0.17}, {"atom": "As65", "bonds_angstrom": {"As71": 2.484, "As55": 2.498, "As49": 2.545}, "bond_angles_degrees": [102.8, 104.6, 105.0], "iao_charge": 0.11, "iao_charge_in_the_clean_stack": -0.17}, {"atom": "As55", "bonds_angstrom": {"As65": 2.498, "Ga47": 2.532, "Ga64": 2.539, "In42": 2.661}, "bond_angles_degrees": [105.2, 106.3, 107.3, 107.4, 112.5, 117.3], "iao_charge": -0.05, "iao_charge_in_the_clean_stack": -0.17}, {"atom": "As49", "bonds_angstrom": {"Ga61": 2.543, "As65": 2.545, "Ga45": 2.548, "In41": 2.658}, "bond_angles_degrees": [106.1, 106.3, 110.1, 110.5, 110.7, 113.0], "iao_charge": -0.06, "iao_charge_in_the_clean_stack": -0.17}, {"atom": "In74", "bonds_angstrom": {"As87": 2.647, "As72": 2.654, "As82": 2.66}, "bond_angles_degrees": [101.6, 106.5, 108.5], "iao_charge": 0.14, "iao_charge_in_the_clean_stack": 0.24}, {"atom": "Ga62", "bonds_angstrom": {"As50": 2.412, "As70": 2.42, "As53": 2.426}, "bond_angles_degrees": [115.8, 118.0, 120.2], "iao_charge": 0.22, "iao_charge_in_the_clean_stack": 0.11}, {"atom": "Ga77", "bonds_angstrom": {"As81": 2.403, "As85": 2.412, "As69": 2.426}, "bond_angles_degrees": [116.1, 116.3, 120.4], "iao_charge": 0.19, "iao_charge_in_the_clean_stack": 0.1}], "distances_across_the_defect_angstrom": {"As71–As65": 2.48, "As65–As55": 2.5, "As65–As49": 2.54, "As71–As55": 3.89, "As71–As49": 3.98, "As55–As49": 4.0}, "new_bonds_angstrom": {"As49–As65": 2.54, "As55–As65": 2.5, "As65–As71": 2.48}, "broken_bonds_angstrom": {"Ga62–As65": 4.52, "As65–In74": 3.77, "As65–Ga77": 4.47}, "largest_move_of_a_host_atom_angstrom": {"within 5 Å": 2.47, "beyond": 0.11}, "hirshfeld_spins": {"In74": 0.34, "As82": 0.07, "Ga77": 0.05}, "hyperfine_couplings_MHz": [{"atom": "In74", "isotope": "In-115", "isotropic": 2097.3, "principal_values": [1999.8, 2004.5, 2287.7]}, {"atom": "As65", "isotope": "As-75", "isotropic": 674.8, "principal_values": [659.5, 681.4, 683.5]}, {"atom": "As49", "isotope": "As-75", "isotropic": 80.4, "principal_values": [65.4, 65.7, 110.0]}, {"atom": "As82", "isotope": "As-75", "isotropic": 60.9, "principal_values": [35.9, 38.7, 108.2]}], "localised_orbitals": [{"eV": -0.22, "spin": "up", "filling": 1.0, "share_on_the_near_atoms": 0.49, "largest_shares": {"In74": 0.25, "As82": 0.07, "As65": 0.04, "As87": 0.04}}, {"eV": 0.43, "spin": "down", "filling": 0.0, "share_on_the_near_atoms": 0.55, "largest_shares": {"In74": 0.21, "Ga77": 0.07, "Ga62": 0.07, "As65": 0.06}}, {"eV": 1.02, "spin": "up", "filling": 0.0, "share_on_the_near_atoms": 0.49, "largest_shares": {"As65": 0.12, "Ga62": 0.06, "As49": 0.06, "Ga61": 0.05}}, {"eV": 1.08, "spin": "down", "filling": 0.0, "share_on_the_near_atoms": 0.45, "largest_shares": {"As65": 0.1, "Ga62": 0.06, "As49": 0.05, "Ga61": 0.05}}], "included_correction_for_periodic_images_eV": 0.11, "near_atoms_angstrom": {"As65": [0.0, 0.13, 0.14], "As49": [1.4, -1.37, -1.37], "As71": [-1.53, -1.43, 1.33], "As55": [-1.54, 1.35, -1.41], "In74": [0.13, 2.8, 2.8], "Ga45": [2.84, 0.04, -2.93], "Ga61": [2.86, -2.92, 0.02], "Ga79": [-2.9, 0.02, 2.89], "In42": [-0.01, 2.9, -2.93], "In73": [0.01, -2.93, 2.91], "In41": [-0.07, -2.93, -2.93], "Ga64": [-2.92, 2.95, 0.0], "Ga63": [-2.96, -2.94, -0.08], "Ga47": [-2.97, -0.06, -2.96], "Ga77": [3.19, -0.27, 3.23], "Ga62": [3.19, 3.3, -0.28], "As53": [4.27, 1.47, -1.45], "As69": [4.31, -1.48, 1.45], "As87": [-1.53, 1.45, 4.36], "As72": [-1.54, 4.37, 1.47], "As81": [1.56, -1.5, 4.48], "As50": [1.53, 4.51, -1.53], "As85": [4.35, 1.48, 4.43], "As82": [1.61, 4.39, 4.34], "As70": [4.36, 4.46, 1.49]}}, "change of HSE06's formation energy in a cell of twice the area, eV": 0.08, "higher_forms_without_the_electronic_search": {"r²SCAN": [{"eV_higher": 0.09, "net_spin_moment_mu_B": 1, "new_bonds_angstrom": {"As49–As55": 2.5, "As55–As65": 2.5, "As55–As71": 2.55}, "broken_bonds_angstrom": {"In42–As55": 3.68, "Ga47–As55": 4.52, "As55–Ga64": 4.49}}]}}, {"charge": "+1", "formation_energy_eV": {"HSE06": 2.85, "HISS": 3.34, "r²SCAN": 3.08}, "in_HSE06": {"net_spin_moment_mu_B": 0, "atoms": [{"atom": "As71", "bonds_angstrom": {"As65": 2.471, "Ga63": 2.51, "Ga79": 2.533, "In73": 2.675}, "bond_angles_degrees": [103.3, 105.6, 105.7, 110.2, 113.9, 117.2], "iao_charge": -0.06, "iao_charge_in_the_clean_stack": -0.17}, {"atom": "As65", "bonds_angstrom": {"As71": 2.471, "As55": 2.497, "As49": 2.521}, "bond_angles_degrees": [103.8, 105.1, 106.0], "iao_charge": 0.12, "iao_charge_in_the_clean_stack": -0.17}, {"atom": "As55", "bonds_angstrom": {"As65": 2.497, "Ga47": 2.526, "Ga64": 2.551, "In42": 2.667}, "bond_angles_degrees": [103.8, 106.5, 107.3, 109.4, 112.4, 116.6], "iao_charge": -0.06, "iao_charge_in_the_clean_stack": -0.17}, {"atom": "As49", "bonds_angstrom": {"As65": 2.521, "Ga45": 2.551, "Ga61": 2.558, "In41": 2.655}, "bond_angles_degrees": [107.0, 108.1, 109.2, 109.6, 110.8, 112.0], "iao_charge": -0.06, "iao_charge_in_the_clean_stack": -0.17}, {"atom": "Ga62", "bonds_angstrom": {"As70": 2.507, "As50": 2.508, "As53": 2.601, "In74": 2.973}, "bond_angles_degrees": [98.9, 100.3, 102.6, 103.1, 107.1, 141.8], "iao_charge": 0.01, "iao_charge_in_the_clean_stack": 0.11}, {"atom": "In74", "bonds_angstrom": {"As72": 2.698, "As82": 2.699, "As87": 2.837, "Ga62": 2.973}, "bond_angles_degrees": [89.0, 95.1, 100.2, 103.3, 104.7, 156.4], "iao_charge": 0.15, "iao_charge_in_the_clean_stack": 0.24}, {"atom": "Ga77", "bonds_angstrom": {"As81": 2.402, "As85": 2.412, "As69": 2.414}, "bond_angles_degrees": [116.2, 116.6, 121.7], "iao_charge": 0.21, "iao_charge_in_the_clean_stack": 0.1}], "distances_across_the_defect_angstrom": {"As71–As65": 2.47, "As65–As55": 2.5, "As65–As49": 2.52, "As71–As55": 3.91, "As71–As49": 3.96, "As55–As49": 4.01}, "new_bonds_angstrom": {"As49–As65": 2.52, "As55–As65": 2.5, "Ga62–In74": 2.97, "As65–As71": 2.47}, "broken_bonds_angstrom": {"Ga62–As65": 3.97, "As65–In74": 3.62, "As65–Ga77": 4.57}, "largest_move_of_a_host_atom_angstrom": {"within 5 Å": 2.54, "beyond": 0.23}, "localised_orbitals": [{"eV": 1.01, "spin": "both", "filling": 0.0, "share_on_the_near_atoms": 0.46, "largest_shares": {"Ga62": 0.08, "In74": 0.08, "As65": 0.07, "Ga77": 0.05}}], "included_correction_for_periodic_images_eV": 0.03, "near_atoms_angstrom": {"As65": [-0.04, 0.08, 0.12], "As49": [1.37, -1.39, -1.36], "As55": [-1.56, 1.33, -1.42], "As71": [-1.55, -1.47, 1.31], "In74": [0.52, 2.84, 2.39], "Ga62": [2.63, 3.02, 0.3], "Ga45": [2.85, 0.07, -2.84], "Ga79": [-2.83, 0.06, 2.87], "Ga61": [2.84, -2.95, 0.05], "In42": [-0.01, 2.94, -2.88], "In73": [0.03, -2.94, 2.89], "Ga64": [-2.93, 2.94, 0.02], "In41": [-0.11, -2.93, -2.94], "Ga63": [-3.01, -2.95, -0.08], "Ga47": [-3.02, -0.06, -2.95], "As53": [4.09, 1.54, -1.26], "As87": [-1.31, 1.55, 4.13], "Ga77": [3.26, -0.31, 3.24], "As69": [4.34, -1.52, 1.45], "As72": [-1.5, 4.36, 1.46], "As50": [1.54, 4.47, -1.44], "As81": [1.58, -1.52, 4.47], "As82": [1.63, 4.39, 4.31], "As70": [4.32, 4.44, 1.48], "As85": [4.38, 1.48, 4.41]}}, "change of HSE06's formation energy in a cell of twice the area, eV": 0.16, "higher_forms_without_the_electronic_search": {"HSE06": [{"eV_higher": 0.16, "net_spin_moment_mu_B": 0, "new_bonds_angstrom": {"As49–As65": 2.52, "As55–As65": 2.49, "As65–As71": 2.48}, "broken_bonds_angstrom": {"Ga62–As65": 4.58, "As65–In74": 3.63, "As65–Ga77": 3.97}}], "r²SCAN": [{"eV_higher": 0.16, "net_spin_moment_mu_B": 0, "new_bonds_angstrom": {"As49–As65": 2.54, "As55–As65": 2.5, "As65–As71": 2.49}, "broken_bonds_angstrom": {"Ga62–As65": 4.56, "As65–In74": 3.58, "As65–Ga77": 3.97}}, {"eV_higher": 0.2, "net_spin_moment_mu_B": 0, "new_bonds_angstrom": {"In41–Ga61": 2.92, "As49–As55": 2.48, "As49–As65": 2.52, "As49–As71": 2.5}, "broken_bonds_angstrom": {"In41–As49": 3.65, "Ga45–As49": 4.6, "As49–Ga61": 3.98}}, {"eV_higher": 0.32, "net_spin_moment_mu_B": 0, "new_bonds_angstrom": {"In41–Ga45": 2.95, "As49–As55": 2.49, "As49–As65": 2.53, "As49–As71": 2.49}, "broken_bonds_angstrom": {"In41–As49": 3.59, "Ga45–As49": 3.99, "As49–Ga61": 4.56}}, {"eV_higher": 0.79, "net_spin_moment_mu_B": 0}]}}, {"charge": "0", "formation_energy_eV": {"HSE06": 3.63, "HISS": 4.37, "r²SCAN": 3.59}, "in_HSE06": {"net_spin_moment_mu_B": 1, "atoms": [{"atom": "As71", "bonds_angstrom": {"As65": 2.477, "Ga63": 2.513, "Ga79": 2.543, "In73": 2.684}, "bond_angles_degrees": [103.7, 105.3, 105.9, 110.1, 113.6, 117.3], "iao_charge": -0.06, "iao_charge_in_the_clean_stack": -0.17}, {"atom": "As65", "bonds_angstrom": {"As71": 2.477, "As55": 2.496, "As49": 2.521}, "bond_angles_degrees": [103.6, 105.0, 106.5], "iao_charge": 0.13, "iao_charge_in_the_clean_stack": -0.17}, {"atom": "As55", "bonds_angstrom": {"As65": 2.496, "Ga47": 2.515, "Ga64": 2.559, "In42": 2.664}, "bond_angles_degrees": [103.8, 105.6, 106.2, 109.9, 113.7, 116.6], "iao_charge": -0.06, "iao_charge_in_the_clean_stack": -0.17}, {"atom": "As49", "bonds_angstrom": {"As65": 2.521, "Ga45": 2.549, "Ga61": 2.567, "In41": 2.65}, "bond_angles_degrees": [107.7, 108.6, 109.2, 109.2, 110.4, 111.7], "iao_charge": -0.06, "iao_charge_in_the_clean_stack": -0.17}, {"atom": "Ga62", "bonds_angstrom": {"As50": 2.502, "As70": 2.506, "As53": 2.574, "In74": 3.002}, "bond_angles_degrees": [98.3, 101.7, 105.1, 107.5, 108.0, 134.3], "iao_charge": 0.0, "iao_charge_in_the_clean_stack": 0.11}, {"atom": "In74", "bonds_angstrom": {"As82": 2.737, "As87": 2.877, "As72": 2.892, "Ga62": 3.002}, "bond_angles_degrees": [81.4, 92.7, 93.0, 98.3, 100.4, 166.5], "iao_charge": 0.13, "iao_charge_in_the_clean_stack": 0.24}, {"atom": "Ga77", "bonds_angstrom": {"As81": 2.458, "As85": 2.479, "As69": 2.536}, "bond_angles_degrees": [104.2, 108.7, 109.6], "iao_charge": 0.03, "iao_charge_in_the_clean_stack": 0.1}], "distances_across_the_defect_angstrom": {"As71–As65": 2.48, "As65–As55": 2.5, "As65–As49": 2.52, "As71–As55": 3.91, "As71–As49": 3.97, "As55–As49": 4.02}, "new_bonds_angstrom": {"As49–As65": 2.52, "As55–As65": 2.5, "Ga62–In74": 3.0, "As65–As71": 2.48}, "broken_bonds_angstrom": {"Ga62–As65": 4.01, "As65–In74": 3.46, "As65–Ga77": 4.09}, "largest_move_of_a_host_atom_angstrom": {"within 5 Å": 2.53, "beyond": 0.21}, "hirshfeld_spins": {"Ga77": 0.2, "Ga62": 0.15, "In74": 0.08, "As50": 0.05}, "hyperfine_couplings_MHz": [{"atom": "Ga62", "isotope": "Ga-69", "isotropic": 1072.2, "principal_values": [1040.3, 1045.5, 1130.7]}, {"atom": "Ga77", "isotope": "Ga-69", "isotropic": 810.3, "principal_values": [762.4, 766.1, 902.5]}, {"atom": "In74", "isotope": "In-115", "isotropic": -525.0, "principal_values": [-556.6, -546.4, -471.9]}, {"atom": "As50", "isotope": "As-75", "isotropic": 112.4, "principal_values": [95.4, 98.0, 143.9]}], "localised_orbitals": [{"eV": 0.32, "spin": "up", "filling": 1.0, "share_on_the_near_atoms": 0.41, "largest_shares": {"Ga77": 0.15, "Ga62": 0.12, "In74": 0.07, "As50": 0.05}}, {"eV": 0.88, "spin": "down", "filling": 0.0, "share_on_the_near_atoms": 0.44, "largest_shares": {"Ga62": 0.13, "Ga77": 0.13, "In74": 0.08, "As50": 0.04}}, {"eV": 1.31, "spin": "up", "filling": 0.0, "share_on_the_near_atoms": 0.47, "largest_shares": {"As65": 0.11, "As49": 0.08, "Ga61": 0.05, "As55": 0.04}}, {"eV": 1.35, "spin": "down", "filling": 0.0, "share_on_the_near_atoms": 0.43, "largest_shares": {"As65": 0.11, "As49": 0.07, "Ga61": 0.05, "Ga64": 0.04}}], "included_correction_for_periodic_images_eV": -0.01, "near_atoms_angstrom": {"As65": [-0.03, 0.1, 0.11], "As49": [1.39, -1.38, -1.36], "As71": [-1.54, -1.45, 1.32], "As55": [-1.57, 1.34, -1.42], "In74": [0.76, 2.52, 2.44], "Ga45": [2.86, 0.07, -2.84], "Ga79": [-2.84, 0.07, 2.89], "Ga62": [2.7, 3.03, 0.21], "Ga61": [2.87, -2.9, 0.08], "In42": [-0.01, 2.94, -2.87], "In73": [0.04, -2.92, 2.92], "In41": [-0.1, -2.94, -2.9], "Ga64": [-2.9, 2.95, 0.06], "Ga77": [2.83, 0.09, 3.03], "Ga47": [-3.01, -0.05, -2.94], "Ga63": [-3.0, -2.96, -0.06], "As53": [4.14, 1.53, -1.3], "As87": [-1.33, 1.54, 4.17], "As69": [4.23, -1.4, 1.52], "As72": [-1.39, 4.23, 1.54], "As81": [1.6, -1.48, 4.46], "As50": [1.55, 4.49, -1.47], "As82": [1.62, 4.35, 4.28], "As85": [4.35, 1.47, 4.42], "As70": [4.34, 4.45, 1.47]}}, "change of HSE06's formation energy in a cell of twice the area, eV": 0.14, "higher_forms_without_the_electronic_search": {"HSE06": [{"eV_higher": 0.38, "net_spin_moment_mu_B": 3}], "r²SCAN": [{"eV_higher": 0.18, "net_spin_moment_mu_B": 1, "new_bonds_angstrom": {"In41–Ga61": 2.92, "As49–As55": 2.48, "As49–As65": 2.53, "As49–As71": 2.5}, "broken_bonds_angstrom": {"In41–As49": 3.51, "Ga45–As49": 4.08, "As49–Ga61": 4.04}}]}}, {"charge": "−1", "formation_energy_eV": {"HSE06": 3.92, "HISS": 4.6, "r²SCAN": 3.54}, "in_HSE06": {"net_spin_moment_mu_B": 2, "atoms": [{"atom": "As71", "bonds_angstrom": {"Ga63": 2.466, "Ga79": 2.479, "In73": 2.646}, "bond_angles_degrees": [100.0, 100.3, 104.6], "iao_charge": -0.2, "iao_charge_in_the_clean_stack": -0.17}, {"atom": "As65", "bonds_angstrom": {"Ga62": 2.466, "Ga77": 2.48, "In74": 2.647}, "bond_angles_degrees": [100.0, 100.4, 104.7], "iao_charge": -0.2, "iao_charge_in_the_clean_stack": -0.17}, {"atom": "As55", "bonds_angstrom": {"Ga47": 2.486, "Ga64": 2.496, "In42": 2.639}, "bond_angles_degrees": [106.2, 107.9, 112.6], "iao_charge": -0.07, "iao_charge_in_the_clean_stack": -0.17}, {"atom": "As49", "bonds_angstrom": {"Ga45": 2.486, "Ga61": 2.496, "In41": 2.64}, "bond_angles_degrees": [106.1, 107.8, 112.5], "iao_charge": -0.07, "iao_charge_in_the_clean_stack": -0.17}], "distances_across_the_defect_angstrom": {"As65–As49": 3.6, "As71–As55": 3.61, "As71–As65": 3.76, "As71–As49": 3.91, "As65–As55": 3.91, "As55–As49": 4.17}, "largest_move_of_a_host_atom_angstrom": {"within 5 Å": 0.44, "beyond": 0.11}, "hirshfeld_spins": {"As55": 0.49, "As49": 0.48, "As65": 0.12, "As71": 0.12}, "hyperfine_couplings_MHz": [{"atom": "As49", "isotope": "As-75", "isotropic": 173.7, "principal_values": [89.9, 92.9, 338.3]}, {"atom": "As55", "isotope": "As-75", "isotropic": 171.4, "principal_values": [86.9, 89.8, 337.4]}, {"atom": "As65", "isotope": "As-75", "isotropic": 140.0, "principal_values": [122.4, 124.3, 173.3]}, {"atom": "As71", "isotope": "As-75", "isotropic": 135.8, "principal_values": [118.9, 120.9, 167.7]}], "localised_orbitals": [{"eV": -0.3, "spin": "up", "filling": 1.0, "share_on_the_near_atoms": 0.36, "largest_shares": {"As71": 0.11, "As65": 0.09, "As55": 0.03, "As83": 0.02}}, {"eV": 0.52, "spin": "down", "filling": 0.0, "share_on_the_near_atoms": 0.65, "largest_shares": {"As49": 0.17, "As55": 0.16, "As65": 0.08, "As71": 0.07}}, {"eV": 0.72, "spin": "down", "filling": 0.0, "share_on_the_near_atoms": 0.67, "largest_shares": {"As55": 0.24, "As49": 0.23, "As52": 0.04, "As54": 0.04}}], "included_correction_for_periodic_images_eV": 0.02, "near_atoms_angstrom": {"As71": [-1.43, -1.22, 1.16], "As65": [1.42, 1.23, 1.16], "As49": [1.58, -1.36, -1.34], "As55": [-1.58, 1.37, -1.35], "In73": [-0.07, -2.8, 2.8], "In74": [0.07, 2.8, 2.8], "Ga77": [2.88, 0.06, 2.79], "Ga79": [-2.88, -0.06, 2.79], "In41": [-0.01, -2.87, -2.81], "In42": [0.01, 2.88, -2.81], "Ga63": [-2.9, -2.87, 0.08], "Ga62": [2.9, 2.88, 0.07], "Ga45": [2.96, 0.02, -2.89], "Ga47": [-2.96, -0.01, -2.89], "Ga61": [2.95, -2.92, 0.03], "Ga64": [-2.96, 2.93, 0.03], "As53": [4.32, 1.5, -1.45]}}, "change of HSE06's formation energy in a cell of twice the area, eV": 0.08, "higher_forms_without_the_electronic_search": {"HSE06": [{"eV_higher": 0.25, "net_spin_moment_mu_B": 0}], "r²SCAN": [{"eV_higher": 0.12, "net_spin_moment_mu_B": 0}, {"eV_higher": 0.38, "net_spin_moment_mu_B": 0, "new_bonds_angstrom": {"As49–As65": 2.54, "As55–As65": 2.51, "Ga62–In74": 2.79, "As65–As71": 2.49, "In74–Ga77": 2.79}, "broken_bonds_angstrom": {"Ga62–As65": 3.95, "As65–In74": 3.24, "As65–Ga77": 4.01, "As72–In74": 3.21}}]}}, {"charge": "−2", "formation_energy_eV": {"HSE06": 4.27, "HISS": 5.14, "r²SCAN": 3.73}, "in_HSE06": {"net_spin_moment_mu_B": 1, "atoms": [{"atom": "As71", "bonds_angstrom": {"Ga63": 2.467, "Ga79": 2.468, "In73": 2.607}, "bond_angles_degrees": [100.7, 100.9, 102.9], "iao_charge": -0.21, "iao_charge_in_the_clean_stack": -0.17}, {"atom": "As65", "bonds_angstrom": {"Ga77": 2.466, "Ga62": 2.476, "In74": 2.637}, "bond_angles_degrees": [99.2, 100.4, 104.6], "iao_charge": -0.2, "iao_charge_in_the_clean_stack": -0.17}, {"atom": "As55", "bonds_angstrom": {"Ga47": 2.451, "Ga64": 2.469, "In42": 2.599}, "bond_angles_degrees": [99.9, 102.3, 104.8], "iao_charge": -0.2, "iao_charge_in_the_clean_stack": -0.17}, {"atom": "As49", "bonds_angstrom": {"Ga45": 2.49, "Ga61": 2.5, "In41": 2.637}, "bond_angles_degrees": [107.5, 108.5, 114.2], "iao_charge": -0.05, "iao_charge_in_the_clean_stack": -0.17}], "distances_across_the_defect_angstrom": {"As71–As55": 3.52, "As65–As49": 3.62, "As71–As65": 3.7, "As65–As55": 3.74, "As71–As49": 3.92, "As55–As49": 4.02}, "largest_move_of_a_host_atom_angstrom": {"within 5 Å": 0.45, "beyond": 0.12}, "hirshfeld_spins": {"As49": 0.52}, "hyperfine_couplings_MHz": [{"atom": "As49", "isotope": "As-75", "isotropic": 313.7, "principal_values": [132.3, 134.5, 674.2]}, {"atom": "As65", "isotope": "As-75", "isotropic": 189.7, "principal_values": [173.1, 174.9, 221.2]}, {"atom": "As54", "isotope": "As-75", "isotropic": 25.4, "principal_values": [4.8, 5.7, 65.6]}, {"atom": "As37", "isotope": "As-75", "isotropic": 28.7, "principal_values": [14.2, 14.9, 57.0]}], "localised_orbitals": [{"eV": -0.28, "spin": "up", "filling": 1.0, "share_on_the_near_atoms": 0.34, "largest_shares": {"As49": 0.11, "As71": 0.04, "As55": 0.04, "As65": 0.03}}, {"eV": -0.08, "spin": "up", "filling": 1.0, "share_on_the_near_atoms": 0.42, "largest_shares": {"As65": 0.13, "As71": 0.1, "As49": 0.03, "As82": 0.03}}, {"eV": 0.2, "spin": "up", "filling": 1.0, "share_on_the_near_atoms": 0.5, "largest_shares": {"As55": 0.2, "As71": 0.11, "As40": 0.04, "In73": 0.04}}, {"eV": 0.22, "spin": "down", "filling": 1.0, "share_on_the_near_atoms": 0.54, "largest_shares": {"As55": 0.2, "As71": 0.12, "As65": 0.04, "In73": 0.04}}, {"eV": 0.89, "spin": "down", "filling": 0.0, "share_on_the_near_atoms": 0.66, "largest_shares": {"As49": 0.42}}], "included_correction_for_periodic_images_eV": 0.1, "near_atoms_angstrom": {"As65": [1.42, 1.19, 1.17], "As71": [-1.36, -1.26, 1.21], "As55": [-1.43, 1.25, -1.26], "As49": [1.6, -1.39, -1.36], "In74": [0.07, 2.79, 2.78], "Ga79": [-2.86, -0.09, 2.78], "In42": [-0.11, 2.88, -2.8], "In41": [-0.03, -2.86, -2.82], "Ga77": [2.89, 0.06, 2.8], "In73": [-0.09, -2.85, 2.84], "Ga63": [-2.87, -2.86, 0.09], "Ga62": [2.88, 2.86, 0.07], "Ga64": [-2.89, 2.87, -0.09], "Ga47": [-2.91, 0.11, -2.84], "Ga45": [2.95, 0.04, -2.89], "Ga61": [2.95, -2.93, 0.05], "As53": [4.33, 1.49, -1.45]}}, "change of HSE06's formation energy in a cell of twice the area, eV": 0.06, "higher_forms_without_the_electronic_search": {"r²SCAN": [{"eV_higher": 1.13, "net_spin_moment_mu_B": 1, "new_bonds_angstrom": {"As49–As65": 2.79, "As55–As65": 2.47, "Ga62–In74": 2.77, "As65–As71": 2.47, "In74–Ga77": 2.75}, "broken_bonds_angstrom": {"Ga62–As65": 3.99, "As65–Ga77": 4.05, "As72–In74": 3.29, "In74–As87": 3.11}}, {"eV_higher": 1.34, "net_spin_moment_mu_B": 1, "new_bonds_angstrom": {"In42–Ga47": 2.81, "In42–Ga64": 2.78, "As49–As55": 2.48, "As55–As65": 2.5, "As55–As71": 2.65}, "broken_bonds_angstrom": {"As33–In42": 3.05, "In42–As50": 3.06, "In42–As55": 3.05, "Ga47–As55": 3.87, "As55–Ga64": 3.99}}]}}, {"charge": "−3", "formation_energy_eV": {"HSE06": 4.85, "HISS": 5.95, "r²SCAN": 4.13}, "in_HSE06": {"net_spin_moment_mu_B": 0, "atoms": [{"atom": "As71", "bonds_angstrom": {"Ga79": 2.46, "Ga63": 2.477, "In73": 2.606}, "bond_angles_degrees": [100.2, 101.9, 103.5], "iao_charge": -0.19, "iao_charge_in_the_clean_stack": -0.17}, {"atom": "As65", "bonds_angstrom": {"Ga77": 2.46, "Ga62": 2.476, "In74": 2.606}, "bond_angles_degrees": [100.2, 101.9, 103.5], "iao_charge": -0.19, "iao_charge_in_the_clean_stack": -0.17}, {"atom": "As55", "bonds_angstrom": {"Ga47": 2.456, "Ga64": 2.456, "In42": 2.602}, "bond_angles_degrees": [100.3, 101.6, 105.3], "iao_charge": -0.2, "iao_charge_in_the_clean_stack": -0.17}, {"atom": "As49", "bonds_angstrom": {"Ga45": 2.456, "Ga61": 2.456, "In41": 2.602}, "bond_angles_degrees": [100.3, 101.6, 105.3], "iao_charge": -0.2, "iao_charge_in_the_clean_stack": -0.17}], "distances_across_the_defect_angstrom": {"As71–As55": 3.49, "As65–As49": 3.49, "As71–As65": 3.69, "As71–As49": 3.72, "As65–As55": 3.72, "As55–As49": 3.82}, "largest_move_of_a_host_atom_angstrom": {"within 5 Å": 0.42, "beyond": 0.09}, "localised_orbitals": [{"eV": 0.14, "spin": "both", "filling": 1.0, "share_on_the_near_atoms": 0.44, "largest_shares": {"As71": 0.12, "As65": 0.12, "Ga63": 0.03, "Ga62": 0.03}}, {"eV": 0.38, "spin": "both", "filling": 1.0, "share_on_the_near_atoms": 0.58, "largest_shares": {"As65": 0.1, "As71": 0.1, "As55": 0.1, "As49": 0.1}}, {"eV": 0.46, "spin": "both", "filling": 1.0, "share_on_the_near_atoms": 0.53, "largest_shares": {"As49": 0.15, "As55": 0.15, "As52": 0.04, "As54": 0.04}}], "included_correction_for_periodic_images_eV": 0.23, "near_atoms_angstrom": {"As71": [-1.37, -1.24, 1.21], "As65": [1.37, 1.24, 1.21], "As55": [-1.44, 1.26, -1.22], "As49": [1.44, -1.26, -1.22], "In42": [-0.09, 2.84, -2.79], "In41": [0.09, -2.84, -2.79], "Ga79": [-2.87, -0.07, 2.77], "Ga77": [2.87, 0.07, 2.77], "In73": [-0.08, -2.85, 2.81], "In74": [0.08, 2.85, 2.81], "Ga63": [-2.86, -2.85, 0.07], "Ga62": [2.86, 2.85, 0.07], "Ga47": [-2.89, 0.1, -2.83], "Ga45": [2.89, -0.1, -2.83], "Ga64": [-2.89, 2.88, -0.1], "Ga61": [2.9, -2.88, -0.1], "As53": [4.29, 1.46, -1.46]}}, "change of HSE06's formation energy in a cell of twice the area, eV": 0.0}], "agreement_of_the_functionals": {"formation_energies_of_one_sign": "7 of 7"}, "run_times": ["r²SCAN relaxation in our DFT code, 32 runs (191 to 192 atoms): 85 to 638 s each on 16 vCPUs (AMD EPYC, Intel Xeon, Intel Xeon 6975P-C, Intel Xeon Platinum 8488C).", "search of the defect's forms with the learned potential PET-MAD, 2 runs (191 atoms): 145 to 232 s each on 16 vCPUs (AMD EPYC).", "r²SCAN single point with a search for lower states in our DFT code, 8 runs (191 to 192 atoms): 127 to 477 s each on 32 vCPUs (AMD EPYC, Intel Xeon).", "r²SCAN rough single points on the proposed forms in our DFT code, 8 runs (191 atoms): 145 to 401 s each on 16 vCPUs (AMD EPYC, Intel Xeon).", "r²SCAN relaxation in our DFT code, 30 runs (191 atoms): 164 to 1,451 s each on 32 vCPUs (AMD EPYC, Intel Xeon).", "r²SCAN relaxation in our DFT code, 3 runs (191 to 192 atoms): 13 to 32 s each on one H100.", "relaxations with a learned potential, and not DFT, 12 runs (191 atoms): 5 to 16 s each on one shared H100.", "HSE06 relaxation in our DFT code (192 atoms): 293 s on 32 vCPUs (AMD EPYC).", "HSE06 single point with a search for lower states in our DFT code (192 atoms): 58 s on one H200.", "HSE06 relaxation in our DFT code, 18 runs (191 to 384 atoms): 20 to 168 s each on one H100.", "HSE06 single point with a search for lower states in our DFT code, 17 runs (191 atoms): 59 to 132 s each on one H100.", "HISS single point with a search for lower states in our DFT code, 8 runs (191 to 192 atoms): 74 to 133 s each on one H100.", "TASK single point with a search for lower states in our DFT code, 7 runs (191 atoms): 16 to 33 s each on one H100.", "TASK single point with a search for lower states in our DFT code (192 atoms): 143 s on 32 vCPUs (AMD EPYC)."]}